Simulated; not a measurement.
{"formula": "Ti2InB2", "space_group": "Cmmm", "property": "orbital make-up of the electronic states", "method": {"name": "r²SCAN, with Löwdin's projections of the states", "program": "our DFT code", "known_error": "In our tests on 61 crystals, our DFT code and VASP agreed within 0.05 eV on a centre and 1 point on a share nine times in ten, but another choice of orbitals often changes a share by 10 to 60% of itself, and typically moves a centre by 0.1 eV, or by 0.3 for an early metal's d and 0.7 for a metal's p."}, "notes": ["Our DFT code projects the states on free atoms' orbitals, made orthogonal by Löwdin's method, and our own script averages over energy, so counts and shares are approximate.", "A shell's centre is the mean energy of the middle 80% of its filled states, over all its element's atoms, and its marks are the means around their 10% and 90% points. Its count includes its share of the bonds, so a formally empty shell has one too.", "Energies are from the Fermi level, and states are counted down to −17 eV. A shell may have gaps between its marks, so its centre is a mean and needn't be a level. Weight in a distant band can pull a mark far out, and the centre too.", "Densities of states are of both spins, and are converged to about 5%, except beside narrow peaks and in dips. Those at the Fermi level are averaged over about 0.1 eV, so beside a steep edge they take in its tail.", "The rest of the states lies in shells that aren't named, such as most elements' outer s, or in no orbital, as between the atoms. Most metals' empty p shells aren't projected on, so their neighbours' counts and shares take in part of that weight.", "These states are calculated without spin–orbit coupling, which would split In 5p."], "structure": {"cell": {"a": 3.055, "b": 12.658, "c": 3.268}, "sites": [["Ti", "4i", 0, 0.1544, 0], ["In", "2c", 0.5, 0, 0.5], ["B", "4j", 0, 0.2809, 0.5]], "relaxed_in": "r²SCAN", "starting_structure": "a calculated one from the Open Quantum Materials Database"}, "values": {"filled_shells": {"Ti 3d": {"electrons_per_atom": 2.9, "centre_eV": -2.45, "lower_mark_eV": -6.4, "upper_mark_eV": -0.6}, "In 5s": {"electrons_per_atom": 1.0, "centre_eV": -6.98, "lower_mark_eV": -9.3, "upper_mark_eV": -3.7}, "In 5p": {"electrons_per_atom": 2.3, "centre_eV": -3.75, "lower_mark_eV": -8.1, "upper_mark_eV": -1.4}, "B 2p": {"electrons_per_atom": 2.6, "centre_eV": -4.59, "lower_mark_eV": -9.0, "upper_mark_eV": -1.9}}, "states_at_the_fermi_level_per_eV_per_atom": 0.39, "mean_states_per_eV_per_atom_in_ranges_from_the_fermi_level": {"−1.5 to 0 eV": 0.35, "−0.3 to 0 eV": 0.28, "0 to 0.3 eV": 0.44, "0 to 1.5 eV": 0.66}, "shares_at_the_fermi_level_percent": {"Ti 3d": 80, "In 5p": 8, "B 2p": 7, "the rest": 4}, "states_at_the_fermi_level_per_eV_per_atom_of_its_element": {"Ti 3d": 0.78, "In 5s": 0.008, "In 5p": 0.16, "B 2p": 0.068}}, "ground_state": {"method": "r²SCAN", "program": "our DFT code", "energy_above_hull_meV_per_atom": 102, "magnetic_order": "none"}, "notes_on_the_results": {"notes": ["Within 1.5 eV of the Fermi level the density of states, per eV and atom and averaged over about 0.1 eV, is highest (1.06) at +0.90 eV. It stays above half of that from +0.28 to +1.18 eV. Within 1.5 eV of the Fermi level it is lowest (0.19) at −0.35 eV.", "The remaining notes are on the crystal's structure and ground state.", "The crystal lies 102 meV per atom above another structure of this formula, one from our own calculations in space group P-6m2."]}, "run_times": {"this_property": ["Our DFT code, r²SCAN single point with density of states (5 atoms, 1,584 k-points, 9,680-point k-mesh for the density of states): 21 s on 16 vCPUs (Intel Xeon)."]}}